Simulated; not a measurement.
{"film": "Rh", "face": "Rh(111)", "precursor": "RhCp(CO)2", "co_reactants": ["HCOOH"], "abbreviations": {"CpH": "cyclopentadiene, C5H6", "Cp": "cyclopentadienyl, C5H5"}, "about": "A calculated cycle of thermal atomic layer deposition (ALD), in growth on one face of the film itself, so it says nothing of nucleation on another material. Its values are calculated, and use a measurement only where they say so. The precursor and the process may never have been tried, and volatility wasn't calculated. * marks an adsorbed species, (g) a gas and (s) a solid. Formulas show which atoms are joined, and no multiple bonds.", "caveat": "In rev-vdW-DF2's tests of this slab with Cl, CO and an adatom, a finer k-mesh than the energies' moved an energy of adsorption by up to 0.01 eV (0.6%), a wider cell (where the site was the same) by 0.04 eV (2.1%), and more held layers by 0.06 eV (3.0%), where the percentages are of those energies' mean size. The clean slab has no moment in rev-vdW-DF2, but r²SCAN+rVV10 has a magnetic state that is 3 meV an atom lower, which isn't used.", "series": ["Thermal ALD on Rh(111) with HCOOH, in which the metal's precursor changes", "Thermal ALD on Rh(111) from RhCp(CO)2, in which the co-reactant changes", "Thermal ALD from RhCp(CO)2 and HCOOH, in which the film or its face changes"], "conditions": "RhCp(CO)2 at 10 Pa for 2 s, then HCOOH at 100 Pa for 10 s, each followed by 5 s in vacuum.", "method": {"slab": "The slab was cut from the crystal at rev-vdW-DF2's lattice (a = 3.811 Å), and is 6.6 Å thick, with its lowest 50% of atoms held.", "dft": "Plane-wave PAW DFT in our DFT code. Each adsorbed fragment and each step was calculated alone on a slab about 11 to 14 Å wide. Learned potentials proposed poses and paths, and rev-vdW-DF2 gave the structures and the adsorbates' harmonic vibrations. r²SCAN+rVV10, optB88-vdW and RPBE are single points on those. optB88-vdW is close kin to rev-vdW-DF2, so their agreement shows little. RPBE has no dispersion, and can leave a molecule unbound on those structures, which acts as a false barrier to its landing, so its kinetics means little for bulky precursors.", "network": "The steps were listed by rule: the loss of each ligand, the scissions of small fragments, chosen transfers of H and of ligands, and the ways to volatile products. A step outside that list may be faster. A metal complex or silane that any of our cycles doses is taken only in the pose in which it lands, even where a step makes it on the face. Some have a form that is lower by 0.2 to about 2 eV, so such a step can be far too slow. A larger ligand breaks down only by the one or two routes that a rough search with the learned potential PET-MAD found easiest, and takes H in one order. That choice matters: for one Ru precursor, adding other cycles' carbon fragments cut the growth 7 to 600 times, and the precursor's own deposition thousands of times.", "rates": "Harmonic transition-state theory, on the adsorbates' own modes less a saddle's lowest, with those under 50 cm⁻¹ raised to that, and ideal gases with their full entropy. There's no tunnelling, and equivalent paths count once. Diffusion and a molecule's landing in its adsorbed state are assumed to have no barrier. An atom joins or leaves a solid, with no barrier, as a bare adatom. On a flat face a lone one usually lies well above the solid, so the last ligand may leave more easily at a real step or island. A metal atom can also do so with one of the face's O, as at a kink, and in a further run with one halogen. Either can give etching, which may or may not be real. Where DFT's layers of a compound film's own elements, or of Al or Zn, gather into islands, atoms also pass straight between those and the solids, which can speed etching as well as growth, though a step's values are a lone adatom's. Other atoms first have to leave theirs.", "simulation": "Our own mean-field rate equations, with 15 sites a nm² and nothing fitted to measurements, ran from the clean face for up to 100 cycles. Residues can go on building up for thousands, so even a growth that isn't marked as still changing may later fall, or stop. By-products never return, one with a metal, Si or B but no C or H leaves no faster than its vapour pressure in that functional allows (where it isn't also a reactant, and the calculated solids and 100 Pa of O2 can make it up; RPBE's is often many powers of ten above the others', and can give false etching), and the face keeps its structure. In a cycle, residues stay on top and block the face, and a solid that their chemical potentials favour is only noted. The precursor was also run by itself, on the steps that all its cycles on this face share, and once more with its metal's carbides, nitrides, oxides and phosphides free to grow and one atomic layer of the film within reach. Any carbon of its own can also become graphite, with no barrier, in a third such run, and in no other. In those three its own O, and its N except on a nitride, are crowded as its other fragments are. No other solid has a surface of its own, so the model can miss the growth of an oxide that ends a real window. The cycles ended sooner only where they repeated exactly, or were very slow to integrate. Any others are marked as still changing if their deposit varied by over 5% plus 0.005 atoms a nm² in the last 30, unless they swing. A swing's mean can depend on the time steps. Bare foreign adatoms that are under 1e-20 a site name no solid, unless the face also holds islands of them, or bare carbon chains.", "crowding": "A fragment's binding weakens as in DFT's layers of it, or of one with the same two or more atoms other than H, and steeply beyond the densest, which a small cell can make too sharp for a large ligand. Any other, and NH3, is raised by the layer's spreading pressure times its van der Waals footprint, and if it's volatile by at most its binding. Any attraction in DFT's layers is left out, unless single atoms gather into islands. A gas with a calculated vapour pressure counts as volatile above 1e-4 Pa, a sharp switch that can itself start or stop the growth. Only this cycle's own layers lend their curves, so another cycle on this face may crowd the same fragment differently. A molecule that may lie on top of the layer takes almost no room, so one that evaporates slowly can pile up past a layer. A metal complex's saddle is raised as its reactants are, and any other by the mean of its two sides. There are no hydrogen bonds between unlike species, so NH3 and H2O are hindered too much. In 5678 of our rev-vdW-DF2 calculations of a fragment or a saddle in a layer of another, made after this rule was chosen, the mean rise was 0.52 eV, and 0.80 eV by this rule, whose mean error was 0.50 eV (77% of the rises' mean size). 40% of those layers were of O, CO, Cl or F, and 75% on pure metals. A full layer can jam, since a step's products need their whole size in it, which can give a false lack of growth. Growth can be very sensitive to those sizes: making one residue 7% smaller cut one cycle's a hundredfold, and giving fragments that differ only in H their own sizes, in place of one, moved some onsets by over 200 K, in several functionals alike. The model also assumes that H crowds only H, that bare metal atoms crowd only each other, that a co-reactant's own O, N, halogen, Si, B, Al or Zn species crowd only each other (but for O beside a halide or oxide precursor), and that all the rest crowd each other. In DFT's layers those groups do crowd each other. The assumption stands in for a real layer's defects and for reactions on top of it, so the groups' amounts can add up to more than a real face holds. One further run has a single group. Where a layer was calculated in two cells, and its lone fragment binds more strongly in the wider one than in the narrower, that gain counts as part of the crowding here, also for the fragments that take its curve, and so isn't in the printed steps."}, "checks_against_measurements": ["This model missed our pass mark against published processes (70% of each outcome right, and temperatures within 50 K, better than guessing their median and 75% in order). So did an earlier version, whose cases guided its changes. It ran at its own doses, on flat faces, and is fitted to no case, but wasn't built blind to any. Growth counted, self-limited or not, at any temperature that the paper tried, unless one foreign solid stayed favoured. The figures are rev-vdW-DF2's. Its new cases are too few for a pass. Of 6 processes that grew the metal, it grew it in 3, but all of those are just old cases with one more dose. In 6 that grew an oxide or a nitride, it grew no metal, but nothing else either. For 7 precursors, its temperatures of decomposition were a mean 219 K from the published ones (42% of the absolute temperature; +162 K with its sign), or 120 K (23%; +40 K) if their carbon can become graphite, against 85 K for guessing their median. Many of the published ones are only upper bounds, and one is disputed. On the old cases, which are no test of the changes, it grew the metal in 19 of the 24 that did (RPBE in 4, and rev-vdW-DF2 in 2 if every adsorbate crowds every other), and wrongly in 3 of the 11 that didn't. It was off by 78 K (16%; +58 K) in 18 lowest reported temperatures of growth, against 47 K for guessing, and by 267 K (50%; +255 K) in 8 of decomposition, or 126 K (24%; +37 K) with graphite, against 86 K. Temperatures outside 50 to 650 °C count as those ends, and without graphite 9 of the 15 precursors didn't decompose below 650 °C. Most of the processes that grew the metal burn the ligands of Ru, Rh or Ir, and none confirms the model's growth from a chloride, or of a silicide or an aluminide.", "Against the tabulated enthalpies of 26 whole reactions of 12 precursors (halides, carbonyls and RuO₄), for each molecule of precursor, the mean absolute error was 1.57 eV (47% of the mean size) in rev-vdW-DF2, 1.59 (47%) in r²SCAN+rVV10, 1.94 (57%) in optB88-vdW and 1.76 (52%) in RPBE. Every one was too far uphill in every method, so the methods' spread doesn't show this error. VASP repeated three of them in all but RPBE, and was a further 0.05 to 0.36 eV uphill (2% to 13% of the error). In rev-vdW-DF2, 93 differences between them of over 0.3 eV (5.1 on average) were 15% off, and 95% had the right sign. So rev-vdW-DF2 missed our pass mark (0.5 eV and 15%). For 3 that burn two precursors' ligands, the mean absolute error was 5.53 eV (8.9% of the mean size) in rev-vdW-DF2, 4.46 (7.1%) in r²SCAN+rVV10, 5.67 (9.1%) in optB88-vdW and 4.88 (7.8%) in RPBE. So rev-vdW-DF2 missed our pass mark (the same).", "Against 15 barriers of small molecules on Ru, Rh, Ir and NiAl, derived from measurements (three are those of functionals that match molecular beams, one of them RPBE), the mean absolute error was 0.41 eV (46% of the mean size) in rev-vdW-DF2, 0.50 (55%) in r²SCAN+rVV10, 0.35 (39%) in optB88-vdW and 0.16 (18%) in RPBE. On average rev-vdW-DF2 put the 7 from the gas 0.56 eV (77%) too low, the 5 splittings on the surface 0.29 eV (31%) too low and the 3 recombinations 0.28 eV (22%) too high. In rev-vdW-DF2, 29 differences between them of over 0.2 eV (0.87 on average) were 58% off, and 86% had the right sign. So rev-vdW-DF2 missed our pass mark (0.2 eV and 25%, with differences under 50% off and 85% right in sign). RPBE met it. Trends between faces are barely tested. No measured case had a halogen, a precursor or a large ligand, or was on Mo or a silicide.", "Against 9 binding energies of H, O and small molecules on Ru, Rh and Ir, derived from measurements, the mean absolute error was 0.33 eV (29% of the mean size) in rev-vdW-DF2, 0.49 (43%) in r²SCAN+rVV10, 0.33 (29%) in optB88-vdW and 0.29 (25%) in RPBE. In rev-vdW-DF2, all of them were too strong. RPBE's error is mostly that of NH₃ and two alkanes, which it binds too weakly or not at all. In rev-vdW-DF2, 7 differences between them of over 0.2 eV (0.61 on average) were 25% off, and 100% had the right sign. So rev-vdW-DF2 missed our pass mark (0.2 eV and 25%, with differences under 50% off and 85% right in sign). Trends between faces are barely tested. No measured case had a halogen, a precursor or a large ligand, or was on Mo or a compound."], "this_network": {"fragments": 68, "steps": {"with a saddle": 101, "with an estimated top": 2}, "layers": 13}, "how_steps_are_given": "Each functional's list is the reaction energy and the barrier (electronic, in eV), and log10 of the rate constant per second at 200, 300 and 400 °C. All are for the bare face, and count from reactants that lie apart, so crowding changes them. A rate is the constant times each reactant's coverage, and a landing's is for one site at its dose's pressure. The bonds and the prefactor are rev-vdW-DF2's, and the prefactor goes with the electronic barrier at 300 °C. The lists of fastest steps rank only scissions, chosen transfers and desorption, and not additions or most other reverse steps, which may be faster.", "cycle": {"simulation": "rev-vdW-DF2's at 125 °C", "outcome": "self-limited growth, with solid C favoured", "its last cycle's balance for each Rh atom, to two figures, without traces but with side reactions, which an endless supply of gas can make huge": "RhCp(CO)2(g) + 140 HCOOH(g) → Rh(s) + 0.96 CpH(g) + 140 CO2(g) + 2.2 CO(g) + 140 H2(g) + 0.16 H2O(g)", "route": "One closed route along that cycle's net flows, for one unit of Rh. Others run beside it, so its net reaction needn't be the balance.", "net": {"reaction": "RhCp(CO)2(g) + 1/2 HCOOH(g) → Rh(s) + CpH(g) + 1/2 CO2(g) + 2 CO(g)", "electronic energy, and free energy at 200, 300 and 400 °C with each gas at 1 bar, in eV": {"rev-vdW-DF2": [1.35, -0.1, -0.37, -0.64], "r²SCAN+rVV10": [1.5, 0.05, -0.23, -0.5], "optB88-vdW": [1.25, -0.2, -0.48, -0.75], "RPBE": [1.29, -0.16, -0.44, -0.71]}, "agreement": "The functionals agree on the sign at 300 °C, where they differ by up to 0.25 eV, or 66% of its mean size.", "by_other_methods": {"about": "Enthalpy at 298 K, partly from measurement. The gases and the solid's free atoms are in each method, in Gaussians, with rev-vdW-DF2's vibrations. The atoms condense by their elements' measured enthalpies of sublimation (CRC Handbook, 2000), and a compound forms from its elements in rev-vdW-DF2. It has no spin–orbit coupling, whose lowering of a heavy atom would put deposition further downhill. No rate or simulation uses it. Against the tabulated enthalpies of 12 reductions of gaseous halides and oxides by H₂, the mean absolute error was 0.46 eV (20% of the mean size) in ωB97M-V, 0.55 (23%) in ωB97M(2) and 0.35 (15%) in CCSD(T). So ωB97M-V missed our pass mark (0.5 eV and 15%). On the 26 reactions by which the slabs' methods were checked, the mean absolute error was 0.72 eV (21% of the mean size) in ωB97M-V, 0.85 (25%) in ωB97M(2) and 0.32 (9.4%) in CCSD(T). On the 3 that burn ligands, the mean absolute error was 1.68 eV (2.7% of the mean size) in ωB97M-V, 1.68 (2.7%) in ωB97M(2) and 0.32 (2.1%) in CCSD(T) (on the 1 that gave a value). No scored case had Rh or Ir.", "enthalpy_at_25_°C_eV": {"CCSD(T)": 0.66, "ωB97M-V": 0.22, "ωB97M(2)": 0.95}}}, "doses": [{"dose": "RhCp(CO)2", "sum": "2 RhCp(CO)2(g) → Rh(s) + Rh(cyclo[CCHCHCHCH])(CO)2* + CpH(g) + 2 CO(g)", "steps": [{"step": "RhCp(CO)2(g) → RhCp(CO)2*", "times": "2", "rev-vdW-DF2": [-3.17, 0.0, 3.7, 3.7, 3.7], "r²SCAN+rVV10": [-3.64, 0.0, 3.7, 3.7, 3.7], "optB88-vdW": [-3.18, 0.0, 3.7, 3.7, 3.7], "RPBE": [-1.42, 0.0, 3.7, 3.7, 3.7]}, {"step": "RhCp(CO)2* → RhCp(CO)* + CO*", "rev-vdW-DF2": [-0.6, 0.05, 12.2, 12.3, 12.4], "r²SCAN+rVV10": [-0.75, 0.04, 12.3, 12.4, 12.5], "optB88-vdW": [-0.46, 0.05, 12.2, 12.3, 12.4], "RPBE": [-0.03, 0.03, 12.4, 12.5, 12.5], "bonds_at_the_saddle": "Rh–C 2.53 Å", "log10_prefactor": 12.8}, {"step": "RhCp(CO)2* → Rh(cyclo[CCHCHCHCH])(CO)2* + H*", "rev-vdW-DF2": [-0.88, 0.53, 8.7, 9.4, 9.8], "r²SCAN+rVV10": [-1.12, 0.44, 9.7, 10.2, 10.5], "optB88-vdW": [-0.66, 0.75, 6.4, 7.4, 8.2], "RPBE": [-0.12, 1.17, 2.0, 3.8, 5.1], "bonds_at_the_saddle": "C–H 1.58 Å", "log10_prefactor": 14.0}, {"step": "RhCp(CO)* → Rh(Cp)* + CO*", "rev-vdW-DF2": [0.0, 0.23, 10.4, 11.0, 11.4], "r²SCAN+rVV10": [0.11, 0.31, 9.5, 10.3, 10.8], "optB88-vdW": [-0.04, 0.14, 11.4, 11.8, 12.1], "RPBE": [-0.66, 0.0, 13.0, 13.1, 13.1], "bonds_at_the_saddle": "Rh–C 2.68 Å", "log10_prefactor": 13.0}, {"step": "Rh(Cp)* → Rh* + (Cp)*", "note": "Its top is the highest of several saddles.", "rev-vdW-DF2": [0.07, 0.71, 4.7, 5.9, 6.7], "r²SCAN+rVV10": [0.01, 0.66, 5.2, 6.3, 7.1], "optB88-vdW": [0.13, 0.76, 4.1, 5.4, 6.3], "RPBE": [0.69, 1.3, -1.6, 0.7, 2.3], "bonds_at_the_saddle": "Rh–C 2.08 Å", "log10_prefactor": 12.1}, {"step": "(Cp)* + H* → CpH*", "rev-vdW-DF2": [0.63, 0.9, 3.4, 5.1, 6.3], "r²SCAN+rVV10": [0.73, 0.96, 2.8, 4.7, 5.9], "optB88-vdW": [0.55, 0.93, 3.2, 4.9, 6.2], "RPBE": [0.53, 0.89, 3.6, 5.3, 6.4], "bonds_at_the_saddle": "C–H 1.48 Å", "log10_prefactor": 13.1}, {"step": "CpH* → CpH(g)", "rev-vdW-DF2": [2.29, 2.29, -6.0, -1.8, 1.1], "r²SCAN+rVV10": [2.66, 2.66, -9.9, -5.1, -1.7], "optB88-vdW": [2.19, 2.19, -4.9, -1.0, 1.8], "RPBE": [0.8, 0.8, 9.9, 11.3, 12.2], "log10_prefactor": 18.3}, {"step": "CO* → CO(g)", "times": "2", "rev-vdW-DF2": [2.1, 2.1, -5.7, -1.9, 0.7], "r²SCAN+rVV10": [2.3, 2.3, -7.8, -3.7, -0.8], "optB88-vdW": [2.0, 2.0, -4.6, -1.0, 1.5], "RPBE": [1.58, 1.58, -0.2, 2.7, 4.6], "log10_prefactor": 16.6}, {"step": "Rh* → Rh(s)", "reaction_energy_eV": {"rev-vdW-DF2": -1.55, "r²SCAN+rVV10": -1.62, "optB88-vdW": -1.47, "RPBE": -1.36}}]}, {"dose": "HCOOH", "sum": "Rh(cyclo[CCHCHCHCH])(CO)2* + 1/2 HCOOH(g) → RhCp(CO)2(g) + 1/2 CO2(g)", "steps": [{"step": "HCOOH(g) → HCOOH*", "times": "1/2", "rev-vdW-DF2": [-0.74, 0.0, 5.1, 5.0, 5.0], "r²SCAN+rVV10": [-0.93, 0.0, 5.1, 5.0, 5.0], "optB88-vdW": [-0.77, 0.0, 5.1, 5.0, 5.0], "RPBE": [-0.09, 0.0, 2.2, 2.2, 2.2]}, {"step": "HCOOH* → HCOO* + H*", "times": "1/2", "rev-vdW-DF2": [-0.62, 0.4, 10.5, 11.0, 11.3], "r²SCAN+rVV10": [-0.79, 0.4, 10.6, 11.0, 11.3], "optB88-vdW": [-0.61, 0.41, 10.4, 10.9, 11.2], "RPBE": [-0.42, 0.46, 9.9, 10.4, 10.9], "bonds_at_the_saddle": "O–H 1.58 Å", "log10_prefactor": 14.5}, {"step": "HCOO* → CO2* + H*", "times": "1/2", "rev-vdW-DF2": [0.16, 0.89, 5.1, 6.5, 7.5], "r²SCAN+rVV10": [0.25, 0.8, 6.0, 7.2, 8.1], "optB88-vdW": [0.2, 1.0, 3.9, 5.5, 6.7], "RPBE": [-0.25, 1.02, 3.7, 5.4, 6.5], "bonds_at_the_saddle": "C–H 1.42 Å", "log10_prefactor": 14.3}, {"step": "Rh(cyclo[CCHCHCHCH])(CO)2* + H* → RhCp(CO)2*", "rev-vdW-DF2": [0.88, 1.41, -1.0, 1.6, 3.5], "r²SCAN+rVV10": [1.12, 1.56, -2.6, 0.3, 2.3], "optB88-vdW": [0.66, 1.41, -1.0, 1.6, 3.5], "RPBE": [0.12, 1.28, 0.3, 2.7, 4.4], "bonds_at_the_saddle": "C–H 1.58 Å", "log10_prefactor": 14.0}, {"step": "RhCp(CO)2* → RhCp(CO)2(g)", "rev-vdW-DF2": [3.17, 3.17, -15.2, -9.4, -5.4], "r²SCAN+rVV10": [3.64, 3.64, -20.1, -13.5, -8.9], "optB88-vdW": [3.18, 3.18, -15.2, -9.4, -5.4], "RPBE": [1.42, 1.42, 3.6, 6.1, 7.8], "log10_prefactor": 18.5}, {"step": "CO2* → CO2(g)", "times": "1/2", "rev-vdW-DF2": [0.17, 0.17, 12.3, 12.4, 12.5], "r²SCAN+rVV10": [0.27, 0.27, 11.3, 11.6, 11.8], "optB88-vdW": [0.23, 0.23, 11.7, 11.9, 12.1], "RPBE": [-0.11, 0.0, 13.0, 13.1, 13.1], "log10_prefactor": 14.0}]}]}, "competing_reactions": {"fastest_steps_of_each_reactant_and_ligand": {"RhCp(CO)2*": [{"step": "RhCp(CO)2* → RhCp(CO)* + CO*", "values": "as above"}, {"step": "RhCp(CO)2* → Rh(cyclo[CCHCHCHCH])(CO)2* + H*", "values": "as above"}, {"step": "RhCp(CO)2* → Rh(CO)2* + (Cp)*", "note": "Its top is the highest of several saddles.", "rev-vdW-DF2": [-0.84, 0.44, 8.4, 9.1, 9.6], "r²SCAN+rVV10": [-1.05, 0.42, 8.6, 9.3, 9.8], "optB88-vdW": [-0.68, 0.44, 8.4, 9.2, 9.7], "RPBE": [-0.24, 0.63, 6.4, 7.5, 8.2], "bonds_at_the_saddle": "Rh–C 2.20 Å", "log10_prefactor": 13.0}, {"step": "RhCp(CO)2* → RhCp(CO)2(g)", "values": "as above"}], "HCOOH*": [{"step": "HCOOH* → HCOO* + H*", "values": "as above"}, {"step": "HCOOH* → HCOOH(g)", "rev-vdW-DF2": [0.74, 0.74, 9.0, 10.2, 11.1], "r²SCAN+rVV10": [0.93, 0.93, 6.9, 8.5, 9.6], "optB88-vdW": [0.77, 0.77, 8.6, 9.9, 10.8], "RPBE": [0.09, 0.09, 13.0, 13.1, 13.1], "log10_prefactor": 16.7}, {"step": "HCOOH* → COOH* + H*", "rev-vdW-DF2": [-0.59, 0.46, 8.2, 9.0, 9.6], "r²SCAN+rVV10": [-0.75, 0.41, 8.8, 9.5, 10.0], "optB88-vdW": [-0.5, 0.49, 7.8, 8.7, 9.3], "RPBE": [-0.41, 0.62, 6.5, 7.6, 8.3], "bonds_at_the_saddle": "C–H 1.15 Å", "log10_prefactor": 13.0}], "(Cp)*": [{"step": "(Cp)* → cyclo[CCHCHCHCH]* + H*", "rev-vdW-DF2": [0.69, 1.13, 2.8, 4.7, 6.0], "r²SCAN+rVV10": [0.66, 1.16, 2.6, 4.5, 5.9], "optB88-vdW": [0.74, 1.19, 2.3, 4.2, 5.6], "RPBE": [0.74, 1.19, 2.3, 4.2, 5.6], "bonds_at_the_saddle": "C–H 1.71 Å", "log10_prefactor": 14.7}, {"step": "(Cp)* → CHCHCHCHCH*", "rev-vdW-DF2": [0.36, 1.14, 1.6, 3.6, 5.0], "r²SCAN+rVV10": [0.31, 1.17, 1.3, 3.3, 4.8], "optB88-vdW": [0.44, 1.2, 0.9, 3.0, 4.5], "RPBE": [0.47, 1.23, 0.6, 2.8, 4.3], "bonds_at_the_saddle": "C–C 1.99 Å", "log10_prefactor": 13.6}], "CO*": [{"step": "CO* → CO(g)", "values": "as above"}, {"step": "CO* → C* + O*", "rev-vdW-DF2": [0.96, 2.8, -16.9, -11.8, -8.2], "r²SCAN+rVV10": [0.79, 2.83, -17.2, -12.1, -8.4], "optB88-vdW": [1.0, 2.84, -17.4, -12.2, -8.5], "RPBE": [1.24, 3.04, -19.5, -13.9, -10.0], "bonds_at_the_saddle": "C–O 1.86 Å", "log10_prefactor": 12.8}]}, "the_precursor_alone": {"about": "One dose and purge of the precursor on the clean face at 400 °C, in rev-vdW-DF2's simulation.", "gases_given_off_less_taken_up_per_nm2": {"CO(g)": 8.8, "RhCp(CO)2(g)": -4.4, "H2(g)": 3.8, "CpH(g)": 0.42, "C2H2(g)": 0.018}, "left_on_each_nm2": {"CCHCHCHC*": 3.7, "CCHCHC*": 0.29}, "one_of_its_routes": "RhCp(CO)2(g) → Rh(s) + CCHCHCHC* + 2 CO(g) + H2(g)", "steps": [{"step": "RhCp(CO)2(g) → RhCp(CO)2*", "values": "as above"}, {"step": "RhCp(CO)2* → RhCp(CO)* + CO*", "values": "as above"}, {"step": "RhCp(CO)* → Rh(Cp)* + CO*", "values": "as above"}, {"step": "Rh(Cp)* → Rh* + (Cp)*", "values": "as above"}, {"step": "(Cp)* → cyclo[CCHCHCHCH]* + H*", "values": "as above"}, {"step": "cyclo[CCHCHCHCH]* → CHCHCHCHC*", "rev-vdW-DF2": [-0.57, 0.85, 4.3, 5.8, 6.9], "r²SCAN+rVV10": [-0.67, 0.87, 4.1, 5.6, 6.7], "optB88-vdW": [-0.51, 0.9, 3.8, 5.4, 6.5], "RPBE": [-0.5, 0.89, 3.9, 5.4, 6.6], "bonds_at_the_saddle": "C–C 1.98 Å", "log10_prefactor": 13.3}, {"step": "CHCHCHCHC* → CCHCHCHC* + H*", "rev-vdW-DF2": [-0.23, 0.39, 10.6, 11.1, 11.6], "r²SCAN+rVV10": [-0.3, 0.35, 11.0, 11.5, 11.9], "optB88-vdW": [-0.21, 0.42, 10.2, 10.8, 11.3], "RPBE": [-0.27, 0.37, 10.8, 11.3, 11.7], "bonds_at_the_saddle": "C–H 1.50 Å", "log10_prefactor": 14.5}, {"step": "CO* → CO(g)", "times": "2", "values": "as above"}, {"step": "2 H* → H2*, with no saddle by assumption", "note": "Many starts of H2* fell apart as they relaxed on the learned potential PET-MAD, so the simulation lets it split and rejoin with no saddle, beside any path that has one. DFT didn't test that.", "reaction_energy_eV": {"rev-vdW-DF2": 0.57, "r²SCAN+rVV10": 0.62, "optB88-vdW": 0.53, "RPBE": 0.53}}, {"step": "H2* → H2(g)", "rev-vdW-DF2": [0.47, 0.47, 9.4, 10.2, 10.7], "r²SCAN+rVV10": [0.65, 0.65, 7.4, 8.6, 9.3], "optB88-vdW": [0.39, 0.39, 10.3, 10.9, 11.3], "RPBE": [0.22, 0.22, 12.0, 12.3, 12.6], "log10_prefactor": 14.3}, {"step": "Rh* → Rh(s)", "values": "as above"}]}, "by_thermodynamics": {"about": "Each reactant's most favourable overall reaction by itself or with the film, whatever its rate, among the calculated solids and this network's gases, by rev-vdW-DF2's free energy at 300 °C.", "RhCp(CO)2": {"reaction": "RhCp(CO)2(g) → Rh(s) + 19/4 C(s) + CO2(g) + 5/4 CH4(g)", "electronic energy, and free energy at 200, 300 and 400 °C with each gas at 1 bar, in eV": {"rev-vdW-DF2": [-3.49, -3.92, -4.01, -4.08], "r²SCAN+rVV10": [-3.61, -4.04, -4.12, -4.2], "optB88-vdW": [-3.52, -3.95, -4.04, -4.11], "RPBE": [-2.49, -2.91, -3.0, -3.07]}, "agreement": "The functionals agree on the sign at 300 °C, where they differ by up to 1.12 eV, or 30% of its mean size."}, "HCOOH": {"reaction": "HCOOH(g) → 3/4 CO2(g) + 1/4 CH4(g) + 1/2 H2O(g)", "electronic energy, and free energy at 200, 300 and 400 °C with each gas at 1 bar, in eV": {"rev-vdW-DF2": [-0.48, -0.78, -0.84, -0.9], "r²SCAN+rVV10": [-0.51, -0.81, -0.87, -0.93], "optB88-vdW": [-0.5, -0.8, -0.86, -0.92], "RPBE": [-0.62, -0.92, -0.98, -1.04]}, "agreement": "The functionals agree on the sign at 300 °C, where they differ by up to 0.14 eV, or 16% of its mean size."}}, "decomposition_in_the_gas": {"method": "Single points in Gaussian bases in our DFT code, on PBE0-D3(BJ) structures, for the single steps that a search with the learned potential OrbMol-v2 found likeliest. Saddles have transition-state theory's rates, and bonds that break without one a ceiling, from rejoining at every collision. The rates are for 10 Pa of the vapour in 100 Pa of N2, and are forward ones alone, so less is lost where the products rejoin. Surfaces, chains and routes of several steps aren't counted, and can be far faster. Against 5 measured rates of silanes' and aluminium alkyls' eliminations at high pressure, the rates were off by a mean factor of 18.1 in ωB97M-V, 19.8 in PBE0-D3(BJ) and 86.0 in r²SCAN-D4. As free-energy barriers, in ωB97M-V, 8 differences between them of over 0.2 eV (0.68 on average) were 29% off, and 100% had the right sign. So ωB97M-V missed our pass mark (tenfold, with differences under 50% off and 85% right in sign). No transition metal's rate was checked, nor the slowing at low pressure. These rates aren't in the simulation.", "RhCp(CO)2": {"fastest_at_400_°C": "RhCp(CO)2 → RhCp(CO) + CO", "log10 of a ceiling on the calculated channels' forward rate per second at 200, 300 and 400 °C": {"ωB97M-V": [-5.1, -1.1, 1.8], "PBE0-D3(BJ)": [-8.3, -3.7, -0.5], "r²SCAN-D4": [-9.8, -5.0, -1.6], "ωB97M(2)": [-7.9, -3.4, -0.2], "CCSD(T)": [-7.0, -2.6, 0.5]}}, "HCOOH": {"fastest_at_400_°C": "HCOOH → H2O + CO", "log10 of the calculated channels' forward rate per second at 200, 300 and 400 °C": {"ωB97M-V": [-18.4, -13.1, -9.4], "PBE0-D3(BJ)": [-18.0, -12.8, -9.1], "r²SCAN-D4": [-16.7, -11.7, -8.2], "ωB97M(2)": [-18.3, -13.0, -9.3], "CCSD(T)": [-18.4, -13.1, -9.3]}}}}, "simulated_growth": {"about": "Simulated every 25 °C. Growth is the metal's atoms a nm² in the last cycle, and counts from 0.15. It's unlimited, as in chemical vapour deposition, if it's over 30 or if a dose of the precursor by itself still deposits over a quarter as much after 200 to 1,900 s of it, on the shared steps, which lack any traps or routes that this cycle's add. That deposit may then still be changing, by tenfold or more. What one reactant deposits otherwise is named at about that share, and etching is a net loss of the metal. Such rates assume an endless supply of gas. Self-limited growth needn't be saturated, since the cycle may clear the residues that stop a reactant by itself. A window is where growth is self-limited, the metal's share of the deposit is within 9 at.% of the film's, the precursor doesn't go on depositing with its residues, and no foreign solid is named. One is named only if it's favoured at the end of every dose (in unlimited growth, of the precursor's), among the elements and the incomplete set of compounds, nearly all binary, that were calculated. The face also has to hold over one atom a nm² of each of its foreign elements, even if only in whole ligands, so a solid may be favoured within a window too. Of several, the one that gains most for each of its atoms is named, though another may be more stable. Where the cycles swing, and no solid passes that test in all of them, one that passes it in over half of them is named. Wherever growth passed those tests as self-limited, up to five cycles were also run with the precursor's dose 100 times as long, and likewise with that of any co-reactant with Al or Zn. The precursor's part of a deposit is its metal, and that co-reactant's is all the rest. Unless that part was then under 4.5 atoms a nm², or under 7.5 times the usual growth, whole runs followed with the dose 10 and 100 times as long, and one that swings gives its mean. A rise from one length to the next is steep if each usual dose's length adds over 0.15 atoms a nm², and over a quarter of the usual growth. Growth doesn't count as self-limited where that part passes 45 atoms a nm² (80 for the precursor on a metal, with a co-reactant of Si or B, or with one of Al or Zn where the precursor alone deposits under 0.15) with or after a steep rise, even if it then levels off. Where the hundredfold dose gave under 45, but over 13.5 and over 22.5 times the usual growth, a dose 1,000 times as long was run too, which counts only if its own rise is steep. All those runs start from the clean face, which a longer dose can poison sooner, so a rise can be missed. The amounts are given up to 400 °C, and not for the further runs. All four functionals put every checked deposition from a halide, a carbonyl or RuO4 too far uphill, by about half of its enthalpy's mean size, so a lack of growth, or etching, may be false even where they agree.", "doubt": "The precursor's carbon has no sink in the model's main runs, so any that stays shuts the face, and limits the growth by assumption. A lack of deposition by the precursor alone, or a window's upper end, is therefore no sign that it's stable. In the other limit, if its carbon can also become graphite with no barrier, which may be too easy, the precursor alone first goes on depositing at 400 °C in rev-vdW-DF2. Only bare C atoms and chains become graphite, so any other fragments can jam the face, and delay that by over 100 K. ", "rev-vdW-DF2": {"outcomes": {"50 to 100 °C": "no growth of Rh, with solid C favoured", "125 °C": "self-limited growth, with solid C favoured", "150 to 425 °C": "no growth of Rh, with solid C favoured", "450 to 475 °C": "self-limited growth, with solid C favoured", "500 to 650 °C": "self-limited growth"}, "°C": [100, 150, 200, 250, 300, 350, 400], "Rh in a cycle": [0.084, 0, 0, 0, 0, 0, 0.0051], "Rh from the precursor alone, with no sink for its carbon": [0.02, 0, 0, 0, 0, 0, 0], "Rh from the precursor alone, if its residues can form solids, and its carbon graphite, with no barrier": [0.02, 0, 0, 0, 0, 0.008, 0.45], "still_changing_in_the_last_cycle": "125 °C", "earlier_cycles_that_did_grow_where_the_last_doesn't,_if_ten_or_more": {"150 °C": 15}, "where_the_layer_swings_from_cycle_to_cycle_so_that_the_last_ones'_mean_is_given": "425 to 475 °C", "C left in broken ligands by its first dose": [4.9, 9.7, 20, 20, 20, 20, 20], "at_100_°C_where_the_cycles_give_no_growth": {"left_on_each_nm2": {"CO*": 6.6, "O*": 3.4, "CCHCHCHC*": 1.3, "H*": 0.14}, "most_limiting_step": "CO* → CO(g), in the dose and purge of RhCp(CO)2. Its barrier on the bare face is 2.10 eV. Made ten times faster both ways, it raises the growth a few cycles later from 0.085 to 0.33, the most of 16 tried that pile up no residue. Over the last 20 of 200 more cycles the mean growth is 0.11 with that haste, and 0.061 without."}}, "r²SCAN+rVV10": {"outcomes": {"50 °C": "no growth of Rh", "75 to 450 °C": "no growth of Rh, with solid C favoured", "475 to 500 °C": "self-limited growth, with solid C favoured", "525 to 650 °C": "self-limited growth"}, "°C": [100, 150, 200, 250, 300, 350, 400], "Rh in a cycle": [0, 0.061, 0, 0, 0, 0, 0], "Rh from the precursor alone, with no sink for its carbon": [0, 0.028, 0, 0, 0, 0, 0], "Rh from the precursor alone, if its residues can form solids, and its carbon graphite, with no barrier": [0, 0.028, 0, 0, 0, 0, 0.37], "still_changing_in_the_last_cycle": "150 to 175 °C", "earlier_cycles_that_did_grow_where_the_last_doesn't,_if_ten_or_more": {"150 °C": 62}, "where_the_layer_swings_from_cycle_to_cycle_so_that_the_last_ones'_mean_is_given": "475 to 500 °C", "C left in broken ligands by its first dose": [4.1, 7.7, 10, 20, 20, 20, 20], "at_400_°C_where_the_cycles_give_no_growth": {"left_on_each_nm2": {"CCHCHC*": 4.4, "O*": 1.1}, "most_limiting_step": "HCOOH* → HCOO* + H*, in the dose and purge of HCOOH. Its barrier on the bare face is 0.40 eV. Made ten times faster both ways, it raises the growth a few cycles later from 0.00096 to 0.0019, the most of 32 tried that pile up no residue. Over the last 20 of 200 more cycles the mean growth is 0.0019 with that haste, and 0.00095 without."}}, "optB88-vdW": {"outcomes": {"50 to 400 °C": "no growth of Rh, with solid C favoured", "425 to 450 °C": "self-limited growth, with solid C favoured", "475 to 650 °C": "self-limited growth"}, "°C": [100, 150, 200, 250, 300, 350, 400], "Rh in a cycle": [0.1, 0, 0, 0, 0, 0, 0.02], "Rh from the precursor alone, with no sink for its carbon": [0.024, 0, 0, 0, 0, 0, 0], "Rh from the precursor alone, if its residues can form solids, and its carbon graphite, with no barrier": [0.024, 0, 0, 0, 0, 0.0084, 0.31], "still_changing_in_the_last_cycle": "100 °C", "earlier_cycles_that_did_grow_where_the_last_doesn't,_if_ten_or_more": {"100 °C": 95, "125 °C": 14}, "where_the_layer_swings_from_cycle_to_cycle_so_that_the_last_ones'_mean_is_given": "425 to 450 °C", "C left in broken ligands by its first dose": [1.4, 14, 20, 20, 20, 20, 20], "at_400_°C_where_the_cycles_give_no_growth": {"left_on_each_nm2": {"CCHCHC*": 4.4, "O*": 1.7}, "most_limiting_step": "CCHCHCHC* → CHCHCHC* + C*, in the dose and purge of HCOOH. Its barrier on the bare face is 1.69 eV. Made ten times faster both ways, it raises the growth a few cycles later from 0.02 to 0.071, the most of 35 tried that pile up no residue. Over the last 20 of 200 more cycles the mean growth is 0.072 with that haste, and 0.02 without."}}, "RPBE": {"outcomes": {"50 °C": "no growth of Rh", "75 to 450 °C": "no growth of Rh, with solid C favoured", "475 to 650 °C": "self-limited growth, with solid C favoured"}, "°C": [100, 150, 200, 250, 300, 350, 400], "Rh in a cycle": [0, 0, 0, 0, 0, 0, 0.012], "Rh from the precursor alone, with no sink for its carbon": [0.016, 0.0086, 0, 0, 0, 0, 0], "Rh from the precursor alone, if its residues can form solids, and its carbon graphite, with no barrier": [0.016, 0.0086, 0, 0, 0.029, 0.75, 3.8], "C left in broken ligands by its first dose": [1.0, 8.2, 11, 13, 13, 13, 13], "at_400_°C_where_the_cycles_give_no_growth": {"left_on_each_nm2": {"CCHCHC*": 4.0, "C*": 0.46}, "most_limiting_step": "C2H2* → C2H2(g), in the dose and purge of HCOOH. Its barrier on the bare face is 2.10 eV. Made ten times faster both ways, it raises the growth a few cycles later from 0.012 to 0.065, the most of 25 tried that pile up no residue. Over the last 20 of 200 more cycles the mean growth is 0.069 with that haste, and 0.012 without."}}, "rev-vdW-DF2, if every adsorbate crowds every other": {"50 °C": "no growth of Rh", "75 to 425 °C": "no growth of Rh, with solid C favoured", "450 to 500 °C": "self-limited growth, with solid C favoured", "525 to 650 °C": "self-limited growth"}}, "one_simulated_cycle": {"about": "Cycle 100 of rev-vdW-DF2's simulation at 125 °C, on each nm². Only the largest amounts are given.", "doses": [{"dose": "RhCp(CO)2", "gases_given_off_less_taken_up": {"RhCp(CO)2(g)": -0.39, "CO(g)": 0.24, "CpH(g)": 0.15, "H2(g)": 0.057, "CO2(g)": 0.0088}, "left_after_its_purge": {"CCHCHCHC*": 3.3, "O*": 1.6, "Rh(cyclo[CCHCHCHCH])(CO)2*": 0.24, "CO*": 0.14}}, {"dose": "HCOOH", "gases_given_off_less_taken_up": {"HCOOH(g)": -22, "CO2(g)": 22, "H2(g)": 22, "RhCp(CO)2(g)": 0.23, "CO(g)": 0.11, "H2O(g)": 0.026}, "left_after_its_purge": {"CCHCHCHC*": 3.3, "O*": 1.6, "CO*": 0.073}}], "atoms_still_piling_up_in_each_cycle": {"C": 0.028, "H": 0.017}}, "simulated_window_up_to_400_°C": {"rev-vdW-DF2": "none", "r²SCAN+rVV10": "none", "optB88-vdW": "none", "RPBE": "none", "agreement": "No functional has one.", "rev-vdW-DF2, if every adsorbate crowds every other": "none", "self-limited growth, without the window's other conditions": {"rev-vdW-DF2": "125 °C", "r²SCAN+rVV10": "none", "optB88-vdW": "none", "RPBE": "none"}}}